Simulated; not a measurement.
{"formula": "SnGe(PO4)2", "space_group": "C2/m", "property": "lattice thermal conductivity", "of": {"temperature_K": 300}, "method": {"name": "harmonic phonons by finite displacements in r²SCAN", "program": "Our DFT code for the forces and phonopy 4.13 for the interpolation, with our own scripts for the force constants and sums", "known_error": "In our tests of r²SCAN, 11 of 136 crystals with a measured structure had an imaginary mode, and in 7 crystals whose lowest mode was at 20i to 73i cm⁻¹, VASP's lay within 9 cm⁻¹ of it."}, "notes": ["Wavevectors q are in the reciprocal axes of the conventional cell.", "The values leave out spin–orbit coupling.", "The remaining notes are on the crystal's structure and ground state.", "The gap in r²SCAN is typically 20 to 30% too narrow, by our tests."], "values": {"conductivity_W_per_m_K": null}, "structure": {"cell": {"a": 7.846, "b": 5.111, "c": 7.329, "beta": 93.12}, "sites": [["Sn", "2a", 0, 0, 0], ["Ge", "2c", 0, 0, 0.5], ["P", "4i", 0.3641, 0, 0.707], ["O", "4i", 0.231, 0, 0.5475], ["O", "4i", 0.301, 0, 0.8976], ["O", "8j", 0.0214, 0.2528, 0.3136]], "relaxed_in": "r²SCAN", "starting_structure": "a calculated one from the Open Quantum Materials Database"}, "ground_state": {"method": "r²SCAN", "program": "our DFT code", "energy_above_hull_meV_per_atom": 37, "magnetic_order": "none"}, "notes_on_the_results": {"notes": ["No conductivity was calculated, since the Boltzmann equation needs every phonon to be real.", "There are imaginary modes at 6 of the 6 wavevectors that were calculated. The lowest calculated mode is 85i cm⁻¹ at q = (1/2, 1/2, 0). It has 76% of its kinetic energy on Sn and 21% on O. Sn moves furthest. So the crystal would distort at 0 K, unless zero-point motion prevents it. Heat can make such a structure stable, which harmonic phonons can't show."]}, "run_times": {"this_property": ["Our DFT code, r²SCAN single point, 101 runs: from 9 s (12 atoms, 72 k-points) to 28 s (24 atoms, 36 k-points) on 4 vCPUs (AMD EPYC), summing to 36 min.", "Our DFT code, r²SCAN DFPT permittivity and Born charges with their ground state (12 atoms, 64 k-points, further k-points of its own for the field's response): 13 s on 16 vCPUs (AMD EPYC).", "phonopy, phonon spectrum and thermal properties from given force constants (12 atoms): 4 s on 4 vCPUs (AMD EPYC).", "phonopy, phonon density of states from given force constants (12 atoms): 2 s on 4 vCPUs (AMD EPYC).", "Together these used 2.4 vCPU-hours."]}}